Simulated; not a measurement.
{"formula": "C8H6Cl2O4", "space_group": "Pnma", "property": "point defect", "of": {"defect": "N on O's site", "site": ["O", "8d", 0.099, 0.0971, 0.1185]}, "method": {"name": "r²SCAN+rVV10 supercell at one k-point, searched from several starting structures in PBEsol, corrected for its size, and set against HSE06's band edges", "program": "VASP 6.6.1, with our DFT code for the band edges and the permittivity, and pydefect 0.10.1 for the correction", "known_error": "Twenty-four acceptors' levels were 0.26 eV from measured ones on average, and mostly too deep; formation energies were 0.5 eV off for Schottky and Frenkel pairs, nearly all in halides, and a like calculation of neutral oxygen vacancies was 0.8 eV off."}, "caution": "Some of these results are doubtful; see the notes after them.", "values": {"host_band_gap_eV": 1.91, "stable_charges": [0, -1], "transition_levels": [{"charges": "0/-1", "above_valence_band_eV": 1.83, "below_conduction_band_eV": 0.08}], "formation_energy_with_fermi_level_at_valence_band_top_eV": {"+1": 1.44, "0": 1.41, "-1": 3.24}, "formation_energy_with_fermi_level_in_mid_gap_eV": 1.41, "growth_for_these_energies": {"chemical_potentials_from_elements_at_0_K_eV": {"N": -1.03, "O": -2.08}, "in_equilibrium_with": ["the phases into which the crystal would decompose, in its place", "elemental C", "N₂ gas at 1000 K and 1 bar", "solid CO₂ from the Materials Project", "solid (H₃O)Cl from the Materials Project", "solid (H₃O)Cl·2H₂O from the Materials Project"]}, "unpaired_electrons": {"0": 1, "-1": 0}}, "structure": {"cell": {"a": 9.891, "b": 15.994, "c": 5.403}, "sites": [["C", "4c", 0.1103, 0.25, 0.1661], ["C", "4c", 0.2841, 0.25, 0.7395], ["C", "8d", 0.0112, 0.59, 0.7069], ["C", "8d", 0.1429, 0.1701, 0.036], ["C", "8d", 0.2312, 0.1719, 0.8436], ["H", "8d", 0.0261, 0.0997, 0.48], ["H", "8d", 0.0478, 0.5265, 0.7313], ["H", "8d", 0.0904, 0.6346, 0.7514], ["O", "4c", 0.0667, 0.25, 0.3763], ["O", "4c", 0.3648, 0.25, 0.567], ["O", "8d", 0.099, 0.0971, 0.1185], ["Cl", "8d", 0.2163, 0.5804, 0.2094]], "relaxed_in": "r²SCAN+rVV10", "starting_structure": "a measured one from the Crystallography Open Database"}, "ground_state": {"method": "r²SCAN+rVV10", "program": "our DFT code", "energy_above_hull_meV_per_atom": 367, "magnetic_order": "none"}, "notes_on_the_results": {"notes": ["Charges from +1 to −1 were calculated, in a supercell of 160 atoms whose images lie 10.8 Å apart. There, at one mean-value k-point, away from Γ, VASP relaxed ten defect structures with PBEsol, and then, with r²SCAN+rVV10, the best at each charge that the defect held. A relaxation stops, often at its first step in the second functional, once it is predicted to gain under 4 meV more in the first or 8 meV in the second, and that gain is counted. One that runs out of steps may have up to 50 meV left. The size correction (after Kumagai and Oba) uses a static permittivity of 3.5 to 4.0 by axis. Of three sites it is on the one that is lowest at a charge of −1, by 1.29 and 1.50 eV in PBEsol. Its other charges were started only there, and on another site its levels may differ.", "Aligned by the mean electrostatic potential, HSE06's valence-band top lies 0.48 eV below r²SCAN+rVV10's, and its conduction-band bottom 0.36 eV above r²SCAN+rVV10's, whose gap is 1.08 eV with the supercell's settings. Unless it is said below, a deep level stays put while those edges move, so its depth changes by that edge's shift.", "No positive state was found to be stable in the gap (though the crossing (+1/0) lies only 0.03 eV inside the valence band).", "At a charge of −1, it has 2 C at 1.30 to 1.44 Å, where O had 2 C at 1.32 to 1.45 Å. At a charge of 0, with one unpaired electron and 56% of the atoms' spin on one C and one N, it has 2 C at 1.30 to 1.44 Å, where O had 2 C at 1.32 to 1.45 Å.", "By these energies the crystal can't form from Cl₂, H₂ and O₂ at 1000 K and 1 bar (−1.20 eV for Cl, −0.71 eV for H and −1.10 eV for O), so, of the growths that its competing phases allow, the one that needs the least of those gases is taken, whether or not it is the best. These energies put the crystal 367 meV per atom above its competing phases of other formulas, so it is taken as level with them, which narrows the chemical potentials' range or fixes them.", "No growth is in equilibrium with so unstable a crystal. Its own atoms' chemical potentials are on average 0.37 eV higher than those that are used, and one element's may be many times that, which would shift the formation energies, but not the levels.", "The level (0/−1) lies inside r²SCAN's own conduction band, and would leave the gap if it moved with that edge to HSE06's. The level (0/−1) lies so near the conduction-band bottom that the charge −1 may not be stable. Only the nearest neighbours are listed, so longer bonds may be left out.", "The remaining notes are on the crystal's structure and ground state.", "Its volume ends 6% smaller than in the measured structure from which it began. The calculation leaves out thermal and zero-point expansion.", "In our tests on crystals of molecules, so narrow a gap in r²SCAN+rVV10 was typically 25 to 40% narrower than HSE06's, which may itself be too narrow."]}, "run_times": {"this_property": ["Our DFT code, r²SCAN single point, 2 runs (80 atoms): 6 s (12 k-points) and 40 s (48 k-points) on 16 vCPUs.", "Our DFT code, r²SCAN single point with band energies, 4 runs (80 atoms): from 13 s (30 k-points, bands at 4 k-points) to 50 s (12 k-points, bands at 39 k-points) on 16 vCPUs, summing to 92 s.", "Our DFT code, HSE06 single point with band energies (80 atoms, 8 k-points, bands at 1 k-point): 2.1 min on 32 vCPUs (Intel Xeon).", "Our DFT code, r²SCAN DFPT Γ-point phonons, permittivity and Born charges with their ground state (80 atoms, 24 k-points, further k-points of its own for the field's response): 24 min on 16 vCPUs (Intel Xeon).", "pydefect, finite-size charge corrections, 10 runs: 2 to 3 s each on 4 vCPUs (Intel Xeon), summing to 24 s.", "Its runs, timed or not, include those on the perfect crystal, and any on an element, but not those behind its hull of competing phases."]}}